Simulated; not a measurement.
{"property": "capture of carriers at a defect's level", "host": "wurtzite GaN", "formula": "GaN", "space_group": "P6_3mc", "defect": "Zn on a site of Ga next to a vacancy of Ga", "symbol": "Zn_Ga–v_Ga", "level": "(0/-1)", "method": "Every value is calculated by DFT, and not measured, in our plane-wave PAW DFT code. Each is under its method's name: the screened hybrid HSE06; DD-r²SCAN, which is r²SCAN with a share of 1/ε∞ = 0.184 of unscreened exact exchange; the middle-range hybrid HISS; or plain r²SCAN, whose gap is too narrow. The cell has 156 sites, on r²SCAN's lattice, with one mean-value k-point and smooth cutoffs centred on 480 eV (HSE06 and HISS) and 510 eV (DD-r²SCAN and r²SCAN). Each charge's start came from a search of many sites, shapes and spins in r²SCAN and HSE06, on an earlier build. HSE06 relaxed those starts. To find two states that a downhill path joins, one charge's structure is then given the other charge and relaxed. Each method relaxed both states at those spins, and followed each along the line through the minima, with closed shells kept unpolarised. Lower electronic states were searched for at both minima's structures, and not at the other points. The points take a looser SCF tolerance than the default, which moved a test's energy by under 0.2 meV. Where the carrier leaves its orbital on the defect, the difference of the two curves is extended as a straight line. Levels have Kumagai and Oba's correction (Phys. Rev. B 89, 195205), and count from that method's own band edges. The ions beyond the cell are added, as a second vibration that a point charge displaces, to the relaxation energies, Huang–Rhys factors, light, barriers and cross-sections. Cross-sections follow Alkauskas, Yan and Van de Walle (Phys. Rev. B 90, 075202), on each method's anharmonic curves. All take HSE06's electron–phonon coupling with the bands within 26 meV of the edge, uncorrected for the cell's charge, and a point charge's Sommerfeld factor at HSE06's harmonic mean mass. That analysis is by our own code. There is no spin–orbit coupling, dispersion term, vibrational entropy or narrowing of the gap by vibrations.", "lab_check": {"result": "This kind missed most of the marks that were set before it was compared with measurements. Only its levels passed. The figures are HSE06's, mostly for Si, Ge and GaN, and no gate oxide or silicon nitride was checked.", "levels": "Passed in HSE06 and DD-r²SCAN, and missed in the other two. 55 of 57 were found, and missed by 0.13 eV on average (10% of the gap), and by up to 0.67. DD-r²SCAN's missed by 0.13, HISS's by 0.18 and r²SCAN's by 0.28. Differences within a host missed by 0.14 eV, which is 90% of their mean size, though those over 0.2 eV had the right sign in 93% of pairs. The only three in oxides (Ga₂O₃ and ZnO) were all about 0.4 eV too shallow (34 to 71% of their depth). HSE06's gaps of GaN and AlN are 8% too narrow, and the other hybrids' 5 to 16% too wide. Oxides' gaps may be further off.", "relaxation_energies": "Missed. 20 were too large by 0.17 eV on average (53% of the measured mean), as an offset and not a factor, and the other hybrids' were larger still. In GaN about 0.07 eV of that comes from how the measured ones are defined. Changes within a host were good to 28%, and those over 0.1 eV had the right sign in 96% of pairs. Ten phonon energies were 37% too low, largely as they leave out the ions beyond the cell.", "light": "Missed. All 16 energies were too low, by 0.45 eV on average (17%; DD-r²SCAN's missed by 12% and HISS's by 11%) and by up to 1.3 in ZnO, though changes over 0.2 eV within a host all had the right sign. Ten widths in GaN were within 11% on average, but their order was unreliable.", "cross_sections": "Missed badly. 30 of 44 got a value. The 16 that release under three times their relaxation energy were off by a median factor of 10, and by up to 10⁵. The other 14 were off by a median factor of about 6,000, and by up to 10¹⁰ or more, nearly all too low, as were all 7 at attractive centres.", "barriers": "Missed. The cross-sections' own had a value for only 11, which missed by 0.02 eV on average, or as much as their size. Of the 16 classical barriers on the curves, 8 were under 0.1 eV, and the rest were 0.12 to 2.3 eV. So a high barrier or a small cross-section here doesn't show that the real capture is slow."}, "known_error": "A random sample, of 69 levels of 25 defects, was repeated in HSE06 in a cell about twice as large, at one k-point. In gaps over 2 eV the levels moved by 0.3% of the gap on average, the relaxation energies by 1.5% of their mean and the barriers by 5% of theirs. In narrower gaps those were 1.3%, 7% and 27%, the last mostly in a few cases. Cross-sections typically moved under twofold, but at worst by over 10⁵ (in Ge). By the later, fuller set of those repeats, about one in nine distances between the minima, and one in seven Huang–Rhys factors, moved by 10% or more. Searching 26 crossings in all coordinates changed their barriers by about 20% of their mean, and lowered 5 by over 0.1 eV. In a small cell, VASP's HSE06 repeated 172 sums of the two relaxation energies to 0.3% of their mean in the wider gaps, and to 0.5% in the narrower. In one more it ended in another electronic state, and was 55% higher. A barrier that rests on an extended curve is rough. Searching 61 defects again, with three times the random moves, found a lower state at 7 of their 183 stable charges (4%).", "definitions": "Q is the mass-weighted distance along the straight line from the higher charge's minimum (x = 0) to the lower's (x = 1). A charge's relaxation energy is its energy at the other's structure above its own minimum. Its phonon energy is from the cell's curvature along Q about that minimum, and its Huang–Rhys factor counts the phonons in its relaxation. A barrier on the curves is the least classical energy at which the two states meet, with the carrier at its band's edge. Tunnelling or a crossing off the line can make a real activation energy far lower, and a repulsive centre's field adds to it. Marcus's is (released − λ)²/4λ, for the mean relaxation energy λ, where the two are within twofold. A capture is inverted if it releases more than the final charge's relaxation energy. Light's energies are vertical ones, between the level and that band's edge. They're given where they lie in the gap and both charges keep the carrier on the defect, and don't show that it glows. A width is at half height, for a Gaussian. It takes one vibration along the line for all those in the cell, and so is narrower than they would give wherever soft and stiff ones both take part. A cross-section is for direct capture by many phonons alone, into one final structure, and is the coefficient over √(3kT/m), with the density-of-states mass. It leaves out capture through excited or hydrogen-like states, other vibrations, Auger capture and light, so a real one can be far larger. The carrier is taken to be in its band, though many oxides trap holes by themselves. A host's atom between the sites, with an empty site beside it, has sometimes just swung aside by about 1 Å, with its bonds whole. A small v is a vacancy.", "notes_with_values_in_HSE06_unless_they_name_another_method": ["Some of these results are doubtful; see the notes after them."], "band_gap_eV": {"HSE06": 3.21, "DD-r²SCAN": 3.69, "HISS": 4.06, "r²SCAN": 2.36}, "level_above_valence_band_eV": {"HSE06": 2.04, "DD-r²SCAN": 2.17, "HISS": 2.39, "r²SCAN": 1.42}, "distance_between_the_minima_u½Å": {"HSE06": 2.17, "DD-r²SCAN": 2.15, "HISS": 2.15, "r²SCAN": 2.14}, "longest_move_of_an_atom_Å": {"HSE06": 0.12, "DD-r²SCAN": 0.11, "HISS": 0.12, "r²SCAN": 0.12}, "part_of_each_relaxation_energy_from_ions_beyond_the_cell_eV": 0.14, "states": [{"charge": 0, "net_spin_μB": 0, "structure_in_HSE06": "One N lies between the sites, with 1 N at 1.23 Å and 2 Ga at 2.08 to 2.09 Å. One N lies between the sites, with 1 N at 1.23 Å and 2 Ga at 2.08 to 2.09 Å. One Zn lies 0.31 Å from a 4-fold site of Ga, with 3 N at 1.94 to 1.96 Å. A 4-fold site of N is empty, 1.09 Å from the N, 2.26 Å from the N and 2.26 Å from the Zn. A 4-fold site of N is empty, 2.26 Å from the N, 1.08 Å from the N and 5.18 Å from the Zn. A 4-fold site of Ga is empty, 1.71 Å from the N, 1.70 Å from the N and 3.42 Å from the Zn.", "relaxation_energy_eV": {"HSE06": 0.99, "DD-r²SCAN": 1.01, "HISS": 1.11, "r²SCAN": 0.79}, "phonon_energy_meV": {"HSE06": 41, "DD-r²SCAN": 42, "HISS": 44, "r²SCAN": 39}, "Huang_Rhys_factor": {"HSE06": 22.0, "DD-r²SCAN": 22.0, "HISS": 23.0, "r²SCAN": 18.0}}, {"charge": -1, "net_spin_μB": 1, "structure_in_HSE06": "One N lies between the sites, with 1 N at 1.36 Å and 2 Ga at 1.99 Å. One Zn lies on a 4-fold site of Ga, with 3 N at 1.94 to 1.97 Å. A 4-fold site of N is empty, 1.02 Å from the N and 2.21 Å from the Zn. A 4-fold site of Ga is empty, 1.64 Å from the N and 3.37 Å from the Zn. The two empty sites are 1.95 Å apart. Those two atoms are 3.21 Å apart. Of the host's other atoms, these have drawn apart: Ga–N from 1.95 to 3.19 Å.", "relaxation_energy_eV": {"HSE06": 0.98, "DD-r²SCAN": 1.01, "HISS": 1.09, "r²SCAN": 0.88}, "phonon_energy_meV": {"HSE06": 38, "DD-r²SCAN": 39, "HISS": 41, "r²SCAN": 36}, "Huang_Rhys_factor": {"HSE06": 24.0, "DD-r²SCAN": 24.0, "HISS": 25.0, "r²SCAN": 22.0}}], "electron_capture": {"reaction": "Zn_Ga–v_Ga(0) + e⁻ → Zn_Ga–v_Ga(-1)", "centre": "neutral", "energy_released_eV": {"HSE06": 1.17, "DD-r²SCAN": 1.52, "HISS": 1.67, "r²SCAN": 0.94}, "barrier_on_the_curves_eV": {"HSE06": 0.01, "DD-r²SCAN": 0.07, "HISS": 0.09, "r²SCAN": 0.0}, "Marcus's_barrier_eV": {"HSE06": 0.01, "DD-r²SCAN": 0.06, "HISS": 0.07, "r²SCAN": 0.0}, "emitted_light_eV": {"HSE06": 0.19, "DD-r²SCAN": 0.51, "HISS": 0.58, "r²SCAN": 0.07}, "absorbed_light_that_frees_the_carrier_eV": {"HSE06": 2.16, "DD-r²SCAN": 2.53, "HISS": 2.77, "r²SCAN": 1.73}, "direct_multiphonon_cross_section_at_300_K_cm²": {"HSE06": 3.3e-15, "DD-r²SCAN": 7.2e-16, "HISS": 4.9e-16, "r²SCAN": 4.2e-15}, "its_range_among_the_hybrids_in_decades": 0.8, "in_HSE06": {"coupling_eV_per_u½Å": 0.028, "coupling_taken_at": "Zn_Ga–v_Ga(-1)", "Sommerfeld_factor_at_300_K": 1.0, "coefficient_at_300_K_cm³_per_s": 8.6e-08, "cross_section_cm²": {"150 K": 4.7e-15, "450 K": 2.6e-15}, "its_activation_energy_near_300_K_eV": -0.01}}, "hole_capture": {"reaction": "Zn_Ga–v_Ga(-1) + h⁺ → Zn_Ga–v_Ga(0)", "centre": "attractive", "energy_released_eV": {"HSE06": 2.04, "DD-r²SCAN": 2.17, "HISS": 2.39, "r²SCAN": 1.42}, "barrier_rests_on_an_extended_curve_in": "HISS", "Marcus's_barrier_eV": {"HSE06": 0.28, "DD-r²SCAN": 0.33, "HISS": 0.38, "r²SCAN": 0.11}, "emitted_light_eV": {"HSE06": 1.05, "DD-r²SCAN": 1.16, "HISS": 1.29, "r²SCAN": 0.64}, "its_width_at_0_K_eV": {"HSE06": 0.49, "DD-r²SCAN": 0.49, "HISS": 0.53, "r²SCAN": 0.38}, "absorbed_light_that_frees_the_carrier_eV": {"HSE06": 3.02, "DD-r²SCAN": 3.18, "HISS": 3.48, "r²SCAN": 2.3}, "doubts_on_the_cross_section": "An attractive centre often captures much faster through its hydrogen-like states.", "direct_multiphonon_cross_section_at_300_K_cm²": {"HSE06": 9.4e-19, "DD-r²SCAN": 1.3e-19, "HISS": 2.6e-19, "r²SCAN": 3.7e-17}, "its_range_among_the_hybrids_in_decades": 0.9, "in_HSE06": {"coupling_eV_per_u½Å": 0.0048, "coupling_taken_at": "Zn_Ga–v_Ga(0)", "Sommerfeld_factor_at_300_K": 12.0, "coefficient_at_300_K_cm³_per_s": 9.4e-12, "cross_section_cm²": {"150 K": 5.2e-19, "450 K": 2.3e-18}, "its_activation_energy_near_300_K_eV": 0.05}}, "agreement_between_methods": {"the_level_lies": {"in the gap's upper half": "HSE06, DD-r²SCAN, HISS and r²SCAN"}, "the_lower_barrier_on_the_curves_is": {"the electron's": "HSE06, DD-r²SCAN, HISS and r²SCAN"}, "the_electron's_capture_is": {"inverted": "HSE06, DD-r²SCAN, HISS and r²SCAN"}, "the_hole's_capture_is": {"inverted": "HSE06, DD-r²SCAN, HISS and r²SCAN"}, "range_of_λ_among_the_hybrids_as_percent_of_its_mean": 11}, "atoms_in_HSE06": {"orbital_that_takes_the_carrier": "By Löwdin's projections at x = 0.5 and one k-point, which can make like atoms differ, it has 40% on N1 (mostly p) and 38% on N2 (mostly p), and 2% on the half of the atoms that is furthest from the defect.", "bonds_and_near_distances_that_change_most_Å_from_0_to_-1": ["N1–N2 1.230 → 1.357", "N2–Ga4 2.094 → 1.981", "Ga1–N2 2.078 → 1.976", "N1–Ga3 2.088 → 1.989", "Ga2–N1 2.079 → 1.989", "N6–N7 3.402 → 3.466", "Ga2–N8 1.917 → 1.956"], "shortest_distances_between_a_vacancy's_neighbours_Å": ["N–N 1.23 → 1.36 (3.18 in the perfect crystal)", "N–N 3.30 → 3.29 (3.18 in the perfect crystal)", "N–N 3.30 → 3.31 (3.18 in the perfect crystal)", "N–N 3.32 → 3.30 (3.18 in the perfect crystal)", "N–N 3.31 → 3.32 (3.18 in the perfect crystal)", "N–N 3.40 → 3.47 (3.18 in the perfect crystal)"], "columns": "atom | place at x = 0, in Å from the defect's middle | move to x = 1, in Å | moments at x = 0 and 1, in μB | Bader charges likewise", "nearest_atoms": ["Zn1 | -2.85 0.88 0.62 | 0.05 -0.02 -0.01 | 0.00 0.01 | 1.08 1.08", "N1 | -0.04 -0.58 -0.43 | -0.04 0.06 0.06 | 0.00 0.41 | -0.57 -0.83", "N2 | 1.19 -0.58 -0.42 | 0.09 0.04 0.05 | 0.00 0.37 | -0.59 -0.87", "N3 | -2.60 2.62 -0.17 | 0.00 0.00 0.00 | 0.00 0.00 | -1.66 -1.67", "N4 | -2.61 0.69 2.54 | 0.00 0.00 0.00 | 0.00 0.00 | -1.66 -1.66", "N5 | -4.24 -0.25 -0.16 | 0.01 0.00 0.00 | 0.00 0.00 | -1.66 -1.67", "N6 | 0.57 0.69 2.57 | 0.00 0.01 0.05 | 0.00 0.00 | -1.66 -1.66", "N7 | 0.58 2.65 -0.21 | 0.00 0.04 -0.01 | 0.00 0.00 | -1.66 -1.66", "Ga1 | 2.06 -0.17 -2.26 | -0.02 -0.03 0.10 | 0.00 0.02 | 1.66 1.67", "Ga2 | -0.94 -0.16 -2.25 | 0.04 -0.03 0.11 | 0.00 0.02 | 1.66 1.66", "Ga3 | -0.94 -2.19 0.56 | 0.04 0.08 -0.04 | 0.00 0.02 | 1.65 1.66", "Ga4 | 2.07 -2.20 0.56 | -0.02 0.07 -0.05 | 0.00 0.02 | 1.64 1.66", "Ga5 | 4.04 0.91 0.64 | -0.08 -0.03 -0.02 | 0.00 0.02 | 1.60 1.60", "N8 | -2.59 0.71 -2.71 | 0.03 -0.02 0.02 | 0.00 0.00 | -1.67 -1.68"]}, "curves_in_HSE06": {"columns": "x | Q in u½Å | the cell's energy in eV above its own minimum, of Zn_Ga–v_Ga(0) | of Zn_Ga–v_Ga(-1). Brackets mark a point that the curve leaves out, as one charge's electrons are changing their state there or before it, and a dash one that wasn't obtained.", "points": ["-1.49 | -3.23 | 2.633 | –", "-1.13 | -2.45 | 1.425 | –", "-0.77 | -1.67 | 0.621 | (2.386)", "-0.39 | -0.85 | 0.154 | 1.598", "0.00 | 0.00 | 0.000 | 0.834", "0.25 | 0.54 | 0.058 | 0.467", "0.50 | 1.09 | 0.225 | 0.206", "0.75 | 1.63 | 0.492 | 0.051", "1.00 | 2.17 | 0.848 | 0.000", "1.41 | 3.07 | 1.552 | 0.138", "1.86 | 4.05 | 2.380 | 0.597", "2.33 | 5.05 | (3.290) | 1.397", "2.82 | 6.12 | – | 2.383"]}, "host_crystal": {"primitive_cell_Å": ["3.1839 0.0000 0.0000", "-1.5920 2.7574 0.0000", "0.0000 0.0000 5.1846"], "supercell_matrix": [[3, -1, 1], [-2, -3, 2], [1, -2, -2]], "nearest_image_Å": 12.6, "means_over_directions_in_r²SCAN": {"optical_permittivity": 5.43, "static_permittivity": 9.95, "mean_longitudinal_optical_phonon_meV": 91}, "masses_of_one_band_and_valley_in_HSE06": {"electron": {"density_of_states": 0.2, "harmonic_mean": 0.2}, "hole": {"density_of_states": 1.4, "harmonic_mean": 0.51}}}, "notes_on_the_results": {"notes_with_values_in_HSE06_unless_they_name_another_method": ["The search for starts, in HSE06 or r²SCAN, met a state a little under its own lowest Zn_Ga–v_Ga(0), at this charge or another, in which the host had rearranged further or another defect had formed. That state wasn't taken as a start.", "At the other charge's structure Zn_Ga–v_Ga(0) has a lower electronic state than the one whose values are given: by 0.11 eV in r²SCAN (net spin 0 μB).", "This Zn_Ga–v_Ga(-1) lies 0.58 eV above the lowest that was found at that charge, which has a net spin of 3 μB against this one's 1. The level between the two charges' lowest states is at 1.46 eV from the valence band's edge.", "One carrier changes the net spin by only 1 μB, so no single capture joins the two charges' lowest states."]}, "run_times": ["HSE06 relaxation and search for lower electronic states in our DFT code, 4 runs (155 atoms): 20 to 26 s each on one H100.", "HSE06 in our DFT code: both charges' relaxations, the points of both curves, and the searches for lower electronic states (155 atoms): 184 s on one H100.", "HSE06 relaxation of the perfect supercell, and band edges in the primitive cell, in our DFT code (156 atoms): 19 s on one H200.", "HSE06 electron–phonon couplings with the band edges in our DFT code (155 atoms): 122 s on one H100.", "DD-r²SCAN in our DFT code: both charges' relaxations, the points of both curves, and the searches for lower electronic states (155 atoms): 271 s on one H100.", "DD-r²SCAN relaxation of the perfect supercell, and band edges in the primitive cell, in our DFT code (156 atoms): 17 s on one H200.", "HISS in our DFT code: both charges' relaxations, the points of both curves, and the searches for lower electronic states (155 atoms): 226 s on one H100.", "HISS relaxation of the perfect supercell, and band edges in the primitive cell, in our DFT code (156 atoms): 28 s on one H200.", "r²SCAN in our DFT code: both charges' relaxations, the points of both curves, and the searches for lower electronic states (155 atoms): 1,068 s on 32 vCPUs (AMD EPYC 9755).", "r²SCAN relaxation of the perfect supercell, and band edges in the primitive cell, in our DFT code (156 atoms): 12 s on one H200."]}